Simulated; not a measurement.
{"material": "amorphous SiO₂/largely crystalline HfO₂ with an oxide layer of 75% Ga and 25% Sc", "family": "dipole layers between amorphous silica and largely crystalline hafnia", "design": {"dopant": "Sc", "codopant": "Ga", "share": 75}, "added_cations_1e14_per_cm2": {"Ga": 5.44, "Sc": 1.81}, "method": "Learned potentials made this structure. NEP89 quenched the two films, and PET-MAD relaxed them, and then, with every mass set to 25 u, melted the middle of the stack at 5000 K, held it at 3200 K for 4.5 ps, cooled it to 1400 K in 9 ps and then to 100 K, and relaxed it. r²SCAN at 500 eV (PAW, Γ point, dipole correction) then relaxed it for up to 12 steps, towards 0.12 eV/Å. Atoms tagged 0 stayed where the potentials put them, and those tagged 2 moved as one body. The undoped stacks' and crystalline oxides' values were calculated beforehand in the DFT code, with the same PAW files. A threshold shift is the vacuum step of a blank, which is the same stack with a layer of HfO₂, less this stack's.", "check_against_measurements": "This method missed its check: for six elements, differences between mean shifts were 0.32 V off, where 0.25 was allowed and predicting no change gives 0.44. That supports a large change's direction, and not its size. The other quantities are unchecked. No measured shift was compared for Ga. Measured with Sc alone, in other stacks: −0.05 V for a whole film of its oxide, with fixed charge taken out (Adachi et al., ECS Transactions 11(4), 157, 2007).", "limits": "There is no silicon channel, gate metal or fixed charge, and the layer was put at the interface by hand. The potentials have no explicit long-range electrostatics. PET-MAD's energies favour large dipoles more than r²SCAN's do, so it probably exaggerates differences between layers. The slab's free faces can set its gap. The melt's height is fixed by an assumed volume for each oxide, which the added thickness mostly repeats.", "note": "This is one small glass. Its step scatters from glass to glass by 0.6 to 1.2 V, depending on the layer, so only the mean of many is a prediction. A state's shares are as the DFT code divides it among the atoms, and another division would give other shares.", "zero_of_the_shifts": "The blank only adds HfO₂ to HfO₂, which should shift nothing, yet its vacuum step lies 0.26 ± 0.05 V from that of the stack with no layer, for an unknown cause. So the zero of these shifts is unsure by about that much, and those from the blank were mostly more negative than the measured ones.", "threshold_shift_of_all_cells_V": {"mean": 0.043, "standard_error": 0.068, "cells": 127, "mean_from_the_stack_with_no_layer": 0.308}, "r2SCAN": {"vacuum_step_hafnia_less_silica_eV": -3.066, "slab_gap_eV": 3.237, "highest_filled_state_shares": {"Si": 0.02, "O": 0.95, "Hf": 0.0, "Sc": 0.0, "Ga": 0.02}, "lowest_empty_state_shares": {"Si": 0.0, "O": 0.39, "Hf": 0.6, "Sc": 0.0, "Ga": 0.0}, "threshold_shift_V": 1.372, "largest_force_left_eV_per_angstrom": 0.094, "dopants": {"Ga": {"effective_coordination_number": 3.74, "oxygen_bond_angstrom": 1.827, "share_of_its_oxygens_on_Si": 0.65, "share_of_its_oxygens_on_Hf": 0.3}, "Sc": {"effective_coordination_number": 4.15, "oxygen_bond_angstrom": 2.033, "share_of_its_oxygens_on_Si": 0.56, "share_of_its_oxygens_on_Hf": 0.33}}, "Si_O_Si_bridges": 38, "oxygens_on_one_Si": 20, "O_O_bonds": 0}, "structure_from_the_learned_potentials": {"cell_angstrom": [10.5, 10.5, 29.0], "elements": "Si O O O O O Si O O O O O Si Si O Si O O O Si O O O Si O Si Si Si O O Si Si O Si Si Si O O O Si Si O Si O O Si O O O O O Si O Si O O O O Si O Si O Si O O O O O O O O O O O O O O O Hf Hf O O O O O Hf Hf Hf Hf O O O O O O O Hf O Hf Hf O Hf O Hf Hf O O O O O Hf O O O O O O Hf O O O Hf O O Hf Hf O Hf O O Hf O Hf Hf O Hf O O O O O O Hf Hf Sc O O O Ga Ga O Ga O Ga O Ga O O O O Sc O Ga O", "tags": "11011111001111111000010010000111011000100000100000101010101000101110011111122212122121211121221121222221222111211212211212111112221221221112221111111111111111111111", "positions_angstrom": [[9.73, 0.746, 11.767], [1.219, 4.278, 12.805], [5.498, 1.942, 7.983], [0.979, 6.968, 12.308], [6.683, 1.675, 16.383], [3.614, 7.361, 10.372], [2.386, 6.605, 9.642], [1.298, 2.041, 15.114], [8.62, 5.064, 6.884], [3.021, 6.167, 8.19], [5.624, 1.39, 11.854], [7.23, 5.731, 12.403], [4.8, 8.391, 10.739], [0.418, 0.959, 16.044], [3.186, 3.746, 14.518], [5.944, 6.654, 13.032], [8.697, 7.654, 11.388], [2.45, 4.68, 5.98], [6.457, 4.384, 8.212], [3.416, 8.642, 6.444], [3.221, 0.674, 7.623], [8.028, 5.828, 9.561], [1.993, 8.897, 7.24], [6.089, 3.212, 7.161], [6.23, 7.082, 14.571], [8.752, 9.887, 7.506], [2.376, 6.126, 6.675], [6.188, 8.374, 7.995], [5.011, 3.895, 6.158], [3.744, 1.632, 10.087], [0.794, 5.459, 11.797], [6.908, 1.138, 12.829], [9.232, 0.253, 6.206], [8.424, 6.126, 11.109], [9.645, 4.68, 16.106], [0.744, 7.982, 7.767], [3.233, 3.182, 7.976], [9.786, 8.64, 7.678], [1.116, 7.589, 9.296], [7.53, 5.58, 7.999], [8.826, 3.444, 6.785], [0.48, 1.343, 7.823], [0.002, 1.269, 6.264], [3.533, 9.895, 5.414], [1.78, 5.355, 10.472], [3.462, 3.5, 6.377], [7.404, 2.807, 6.313], [4.726, 8.61, 7.378], [8.807, 0.345, 8.825], [3.287, 2.171, 5.47], [4.7, 5.58, 13.16], [3.953, 1.818, 8.525], [3.092, 1.205, 12.657], [2.821, 0.724, 6.017], [10.138, 1.582, 13.065], [9.991, 2.781, 5.857], [6.443, 0.121, 14.01], [9.069, 2.975, 8.327], [4.278, 4.868, 14.548], [6.768, 6.92, 7.577], [9.789, 1.638, 8.884], [0.836, 6.633, 6.837], [4.15, 0.883, 11.48], [7.237, 9.408, 7.332], [4.152, 9.801, 11.128], [10.161, 1.682, 10.45], [10.476, 9.834, 11.775], [3.229, 7.18, 5.763], [1.272, 0.677, 5.503], [9.678, 5.16, 11.485], [9.482, 3.87, 14.71], [5.947, 8.51, 9.588], [6.264, 9.96, 17.635], [9.186, 5.369, 19.866], [9.239, 2.134, 19.657], [10.219, 5.398, 23.537], [2.162, 5.404, 23.576], [7.73, 3.656, 21.768], [2.839, 8.887, 17.854], [1.014, 0.149, 23.157], [6.874, 3.745, 17.959], [10.256, 3.648, 21.579], [2.163, 8.898, 23.576], [6.385, 8.779, 19.874], [4.963, 5.41, 23.518], [10.44, 0.258, 19.418], [3.594, 8.903, 22.042], [0.14, 3.753, 19.414], [2.674, 2.009, 18.36], [1.496, 7.68, 16.749], [4.965, 1.909, 23.52], [4.256, 3.339, 17.765], [10.256, 7.15, 21.58], [5.004, 7.155, 21.559], [1.228, 1.949, 19.799], [6.45, 5.485, 19.696], [8.847, 5.406, 22.064], [0.616, 10.012, 15.423], [8.846, 1.906, 22.064], [1.014, 7.151, 23.158], [7.732, 7.158, 21.768], [6.254, 0.158, 23.151], [4.963, 8.907, 23.516], [2.159, 5.638, 17.255], [1.015, 3.65, 23.158], [2.476, 0.15, 21.758], [5.003, 3.653, 21.563], [3.707, 0.243, 18.064], [1.13, 0.776, 17.571], [3.967, 5.264, 19.944], [6.256, 3.657, 23.151], [0.557, 5.414, 16.098], [3.829, 8.841, 19.79], [7.403, 5.408, 23.581], [3.949, 1.966, 19.955], [2.478, 3.653, 21.761], [10.219, 8.906, 23.536], [7.701, 8.847, 18.426], [8.201, 5.423, 16.094], [2.165, 1.899, 23.576], [6.451, 1.702, 19.338], [6.256, 7.158, 23.148], [3.563, 7.005, 18.052], [1.129, 5.805, 19.042], [5.028, 6.987, 19.492], [7.816, 5.514, 18.188], [1.649, 3.706, 17.927], [3.595, 1.902, 22.044], [7.406, 1.909, 23.586], [7.728, 0.159, 21.77], [5.403, 3.613, 19.481], [7.403, 8.909, 23.582], [3.594, 5.405, 22.044], [5.256, 0.07, 19.421], [2.475, 7.153, 21.757], [8.846, 8.908, 22.062], [9.151, 8.951, 20.012], [9.497, 1.634, 16.339], [6.32, 7.08, 17.649], [5.002, 0.156, 21.563], [10.223, 1.9, 23.532], [10.254, 0.146, 21.577], [10.419, 7.309, 19.504], [8.081, 1.983, 17.774], [7.531, 4.324, 14.112], [9.022, 7.285, 18.038], [1.085, 8.995, 19.12], [4.163, 1.454, 15.603], [5.165, 7.255, 16.084], [5.287, 2.827, 16.31], [8.828, 0.042, 18.192], [10.108, 8.2, 12.434], [9.707, 7.791, 14.223], [3.011, 1.95, 14.269], [5.588, 7.834, 12.043], [0.378, 8.229, 15.411], [4.252, 8.844, 16.208], [3.812, 5.912, 15.752], [9.446, 3.95, 17.642], [5.686, 4.212, 15.152], [5.567, 10.484, 15.721], [8.102, 0.574, 11.888], [0.312, 3.051, 13.702], [7.277, 2.632, 13.4]]}, "structure_after_r2SCAN": {"cell_angstrom": [10.5, 10.5, 29.0], "elements": "Si O O O O O Si O O O O O Si Si O Si O O O Si O O O Si O Si Si Si O O Si Si O Si Si Si O O O Si Si O Si O O Si O O O O O Si O Si O O O O Si O Si O Si O O O O O O O O O O O O O O O Hf Hf O O O O O Hf Hf Hf Hf O O O O O O O Hf O Hf Hf O Hf O Hf Hf O O O O O Hf O O O O O O Hf O O O Hf O O Hf Hf O Hf O O Hf O Hf Hf O Hf O O O O O O Hf Hf Sc O O O Ga Ga O Ga O Ga O Ga O O O O Sc O Ga O", "tags": "11011111001111111000010010000111011000100000100000101010101000101110011111122212122121211121221121222221222111211212211212111112221221221112221111111111111111111111", "positions_angstrom": [[9.966, 0.652, 11.682], [1.537, 4.131, 12.609], [5.498, 1.942, 7.983], [1.178, 6.85, 12.363], [7.243, 1.863, 16.123], [3.665, 7.403, 10.376], [2.438, 6.652, 9.618], [1.753, 2.09, 14.886], [8.62, 5.064, 6.884], [3.021, 6.167, 8.19], [5.913, 1.374, 11.568], [7.443, 5.77, 12.185], [4.852, 8.441, 10.711], [0.958, 0.988, 15.828], [3.559, 3.992, 14.494], [6.248, 6.755, 12.836], [8.995, 7.634, 11.299], [2.45, 4.68, 5.98], [6.457, 4.384, 8.212], [3.416, 8.642, 6.444], [3.221, 0.674, 7.623], [8.185, 5.818, 9.496], [1.993, 8.897, 7.24], [6.089, 3.212, 7.161], [6.709, 7.153, 14.328], [8.752, 9.887, 7.506], [2.376, 6.126, 6.675], [6.188, 8.374, 7.995], [5.011, 3.895, 6.158], [3.789, 1.674, 10.092], [0.996, 5.377, 11.751], [7.168, 1.171, 12.587], [9.232, 0.253, 6.206], [8.663, 6.125, 10.998], [10.196, 4.799, 15.794], [0.744, 7.982, 7.767], [3.233, 3.182, 7.976], [9.786, 8.64, 7.678], [1.142, 7.608, 9.306], [7.53, 5.58, 7.999], [8.826, 3.444, 6.785], [0.48, 1.343, 7.823], [0.002, 1.269, 6.264], [3.533, 9.895, 5.414], [1.875, 5.351, 10.383], [3.462, 3.5, 6.377], [7.404, 2.807, 6.313], [4.726, 8.61, 7.378], [8.807, 0.345, 8.825], [3.287, 2.171, 5.47], [4.975, 5.725, 12.961], [3.953, 1.818, 8.525], [3.496, 1.322, 12.692], [2.821, 0.724, 6.017], [10.349, 1.425, 13.038], [9.991, 2.781, 5.857], [6.638, 0.281, 13.836], [9.069, 2.975, 8.327], [4.734, 5.027, 14.374], [6.768, 6.92, 7.577], [9.789, 1.638, 8.884], [0.836, 6.633, 6.837], [4.373, 0.928, 11.402], [7.237, 9.408, 7.332], [4.215, 9.848, 11.113], [10.28, 1.679, 10.419], [10.776, 9.777, 11.63], [3.229, 7.18, 5.763], [1.272, 0.677, 5.503], [9.846, 5.103, 11.511], [9.933, 3.901, 14.474], [5.992, 8.549, 9.573], [6.928, 10.137, 17.373], [9.871, 5.536, 19.575], [9.921, 2.292, 19.386], [10.968, 5.561, 23.245], [2.911, 5.566, 23.284], [8.479, 3.818, 21.476], [3.45, 9.007, 17.626], [1.763, 0.311, 22.865], [7.507, 3.912, 17.677], [11.005, 3.81, 21.288], [2.912, 9.06, 23.284], [7.089, 8.954, 19.602], [5.712, 5.572, 23.226], [11.128, 0.426, 19.14], [4.343, 9.065, 21.75], [0.816, 3.897, 19.097], [3.365, 2.162, 18.022], [2.025, 7.766, 16.604], [5.714, 2.072, 23.228], [4.883, 3.618, 17.541], [11.005, 7.312, 21.288], [5.754, 7.317, 21.268], [1.93, 2.11, 19.484], [7.138, 5.666, 19.41], [9.596, 5.568, 21.772], [1.17, 10.016, 15.282], [9.595, 2.068, 21.772], [1.763, 7.313, 22.867], [8.481, 7.32, 21.477], [7.004, 0.32, 22.86], [5.713, 9.07, 23.224], [2.745, 5.747, 16.946], [1.764, 3.812, 22.867], [3.225, 0.312, 21.466], [5.753, 3.816, 21.272], [4.358, 0.358, 17.815], [1.755, 0.896, 17.31], [4.668, 5.428, 19.683], [7.005, 3.819, 22.859], [1.1, 5.56, 15.788], [4.536, 8.997, 19.524], [8.153, 5.57, 23.289], [4.634, 2.134, 19.648], [3.227, 3.816, 21.47], [10.968, 9.068, 23.244], [8.376, 9.003, 18.144], [8.768, 5.568, 15.823], [2.915, 2.062, 23.284], [7.123, 1.867, 19.068], [7.005, 7.32, 22.856], [4.156, 7.142, 17.836], [1.795, 5.893, 18.785], [5.697, 7.149, 19.202], [8.484, 5.676, 17.901], [2.26, 3.818, 17.572], [4.344, 2.065, 21.752], [8.156, 2.072, 23.294], [8.477, 0.322, 21.478], [6.08, 3.798, 19.208], [8.153, 9.071, 23.29], [4.343, 5.567, 21.752], [5.935, 0.225, 19.142], [3.224, 7.315, 21.465], [9.595, 9.071, 21.771], [9.84, 9.062, 19.725], [10.048, 1.688, 16.095], [6.95, 7.255, 17.379], [5.752, 0.318, 21.271], [10.973, 2.062, 23.241], [11.003, 0.308, 21.285], [11.107, 7.45, 19.186], [8.682, 2.117, 17.511], [8.035, 4.354, 13.747], [9.697, 7.44, 17.724], [1.769, 9.155, 18.914], [4.58, 1.751, 15.618], [5.764, 7.421, 15.862], [5.907, 3.065, 16.107], [9.472, 0.199, 17.987], [10.388, 8.176, 12.365], [10.007, 7.961, 14.196], [3.485, 2.199, 14.208], [5.756, 7.97, 11.971], [0.819, 8.242, 15.294], [4.809, 8.978, 15.991], [4.409, 6.085, 15.597], [10.063, 4.084, 17.346], [6.181, 4.337, 14.813], [5.97, 10.701, 15.609], [8.35, 0.43, 11.784], [0.658, 2.889, 13.49], [7.623, 2.684, 13.05]]}, "run_times": ["melt and quench of 2 cells with the learned potential PET-MAD, 64 runs (164 atoms): 2,055 to 5,384 s each on 4 vCPUs (AMD EPYC, Intel Xeon).", "r²SCAN relaxation, 128 runs (164 atoms): 103 to 858 s each on 16 vCPUs (AMD EPYC, Intel Xeon).", "HSE06 single point, 4 runs (164 atoms): 388 to 704 s each on 16 vCPUs (AMD EPYC, Intel Xeon)."]}